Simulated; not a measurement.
{"formula": "Al7C3N3", "space_group": "P6_3mc", "property": "lattice thermal conductivity", "of": {"temperature_K": 600}, "method": {"name": "the phonons' Boltzmann equation with three-phonon, four-phonon and isotope scattering but none by electrons, and wave-like tunnelling between branches, on forces from r²SCAN", "program": "The DFT code, phono3py 4.13 and FourPhonon 1.3, with our own scripts for the force constants", "known_error": "In our test on six metals, against the lattice's part in published calculations that have the electrons' scattering, three came within 15% and three were about 2 to 4 times too high, and four carbides and nitrides that we checked for their high values were 4 to 9 times too high."}, "notes": ["The crystal is taken as perfectly ordered, and any mixing of its elements on one kind of site, as in a solid solution, would usually lower the conductivity, and greatly if their masses differ widely.", "The conductivity is a mean over directions, for the perfect lattice as it is at 0 K, whether or not that survives to this temperature.", "The force constants were fitted to the forces in 54 randomly displaced supercells, without the long-range forces of Born charges, which need a gap.", "In r²SCAN the crystal has no gap, or one of under 0.1 eV. Heat that electrons carry, which is most of a good metal's, is left out, and so is their scattering of phonons. In our test, InAs, InSb and black phosphorus, whose calculated gaps are under 0.1 eV, came within 13% of their measured conductivities. Cu, TiC and θ-TaN came within 15% of the lattice's part in published calculations that have that scattering, but W was 4 times as high. Al was about 2 to 3.5 times as high as published even without it. TiN, HfN, TaC and NbC, which were checked for their high values, were 4 to 9 times as high as published lattice parts.", "The strongest bonds set the cubic forces' share, which says little of a loosely held atom.", "The carriers' medians are weighted by the heat that each mode carries, and that of the free path needn't be the product of the other two. These medians follow whichever modes still carry the heat, so more scattering can raise them.", "Branches are counted from the lowest at each wavevector.", "The phonons' mesh has 243 wavevectors, and a listed mode's share of the heat is that of all its equivalent wavevectors together. The modes nearest Γ also stand for the longer waves that the mesh misses, so their shares, and those of the lowest frequencies, depend on the mesh.", "Tunnelling between branches is in the conductivity, and is left out of the shares of the heat and of the medians. Tunnelling isn't calculated again for any figure in grains, with one isotope or without four-phonon scattering.", "The grains' walls are taken to scatter every phonon.", "The heat capacity and the diffusivity too are the vibrations' alone.", "The supercells' electrons are smeared by 0.2 eV, which weakens any anomaly that comes from the Fermi surface.", "Wavevectors q are in the reciprocal axes of the conventional cell."], "structure": {"cell": {"a": 3.232, "c": 31.858}, "sites": [["Al", "2a", 0, 0, 0], ["Al", "2a", 0, 0, 0.1302], ["Al", "2a", 0, 0, 0.2807], ["Al", "2b", "1/3", "2/3", 0.0726], ["Al", "2b", "1/3", "2/3", 0.2019], ["Al", "2b", "1/3", "2/3", 0.3589], ["Al", "2b", "1/3", "2/3", 0.9206], ["C", "2a", 0, 0, 0.0601], ["C", "2a", 0, 0, 0.3888], ["C", "2b", "1/3", "2/3", 0.1409], ["N", "2a", 0, 0, 0.2231], ["N", "2b", "1/3", "2/3", 0.3012], ["N", "2b", "1/3", "2/3", 0.9773]], "relaxed_in": "r²SCAN", "starting_structure": "a measured one from the Crystallography Open Database"}, "values": {"conductivity_W_per_m_K": 17, "conductivity_by_axis_W_per_m_K": {"a": 20, "b": 20, "c": 12}, "isotopically_pure_conductivity_W_per_m_K": 17, "conductivity_in_100_nm_grains_W_per_m_K": 13, "lattice_thermal_diffusivity_mm2_per_s": 5.2, "isochoric_heat_capacity_MJ_per_m3_K": 3.29, "heat_carriers": {"median_free_path_nm": 19, "median_speed_km_per_s": 5.1, "median_lifetime_ps": 3.8, "percent_of_heat_capacity_that_carries_half_the_heat": 2.2}, "frequency_below_which_heat_is_carried_cm-1": {"50%": 163, "90%": 365}, "percent_of_heat_by_frequency_cm-1": {"0 to 50": 7, "50 to 100": 21, "100 to 150": 18, "150 to 200": 13, "200 to 250": 13, "250 to 300": 9, "300 to 350": 7, "350 to 400": 6, "400 to 450": 3, "over 450": 3}, "percent_of_heat_by_branch": {"1": 10, "2": 13, "3": 7, "4": 6, "5": 4, "6": 4, "7 to 78": 56}, "modes_that_carry_the_most_heat": [{"branch": 2, "at": "q = (1/9, 0, 1/3)", "equivalent_wavevectors": 12, "frequency_cm-1": 83, "speed_km_per_s": 6.1, "lifetime_ps": 13, "percent_of_heat": 5.3}, {"branch": 1, "at": "q = (1/9, 0, 1/3)", "equivalent_wavevectors": 12, "frequency_cm-1": 79, "speed_km_per_s": 5.3, "lifetime_ps": 13, "percent_of_heat": 4.0}, {"branch": 8, "at": "q = (1/9, 0, 1/3)", "equivalent_wavevectors": 12, "frequency_cm-1": 136, "speed_km_per_s": 8.3, "lifetime_ps": 4.8, "percent_of_heat": 3.5}, {"branch": 2, "at": "q = (1/9, 0, 0)", "equivalent_wavevectors": 6, "frequency_cm-1": 78, "speed_km_per_s": 6.0, "lifetime_ps": 16, "percent_of_heat": 3.5}, {"branch": 8, "at": "q = (1/9, 0, 0)", "equivalent_wavevectors": 6, "frequency_cm-1": 133, "speed_km_per_s": 9.2, "lifetime_ps": 5.2, "percent_of_heat": 2.6}, {"branch": 1, "at": "q = (1/9, 0, 0)", "equivalent_wavevectors": 6, "frequency_cm-1": 77, "speed_km_per_s": 5.3, "lifetime_ps": 13, "percent_of_heat": 2.2}, {"branch": 3, "at": "q = (1/9, 0, 1/3)", "equivalent_wavevectors": 12, "frequency_cm-1": 86, "speed_km_per_s": 5.1, "lifetime_ps": 13, "percent_of_heat": 1.6}, {"branch": 5, "at": "q = (0, 0, 1/3)", "equivalent_wavevectors": 2, "frequency_cm-1": 40, "speed_km_per_s": 5.7, "lifetime_ps": 63, "percent_of_heat": 1.6}], "heat_capacity_weighted_anharmonic_linewidth_percent_of_frequency": 1.5, "cubic_forces_at_classical_thermal_displacements_percent_of_harmonic": 19, "four_phonon_percent_of_heat_carrying_phonons_scattering": 7, "tunnelling_percent_of_conductivity": 5}, "ground_state": {"method": "r²SCAN", "program": "dft", "energy_above_hull_meV_per_atom": 110, "magnetic_order": "none"}, "notes_on_the_results": {"notes": ["The conductivity would be 9% higher without four-phonon scattering, and 3% lower in the relaxation-time approximation.", "A separate calculation of its harmonic spectrum, by frozen waves, found no imaginary mode at its own wavevectors."]}, "run_times": {"this_property": ["Drawing of randomly displaced supercells: 3 s on 4 vCPUs (AMD EPYC).", "r²SCAN single point, 58 runs: from 15 s (78 atoms, 24 k-points) to 69 s (130 atoms, 48 k-points) on 16 vCPUs (AMD EPYC), summing to 27 min.", "phono3py and FourPhonon, phonon Boltzmann transport with three-phonon scattering and randomly sampled four-phonon processes, after a fit of force constants to given forces (26 atoms, 243 three-phonon q-points): 5.8 min on 16 vCPUs (Intel Xeon).", "Together these used 8.7 vCPU-hours."]}}